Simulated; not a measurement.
{"formula": "TiVGeN", "space_group": "P-3m1", "property": "relaxed structure and formation energy", "method": {"name": "r²SCAN", "program": "dft", "known_error": "On magnetic metals in our tests, it missed measured formation enthalpies by 0.08 eV per atom and volumes by 2% on average. Its competing phases and elements may have used any of our builds. Put on one zero, their energies agreed within 0.13 meV per atom in nine of ten, but about one magnetic run in fifty ended in another state."}, "notes": ["A learned potential took the relaxation's first steps, and DFT finished it. No distortion of lower symmetry was looked for, except any that an order of spins or orbitals brings, so the crystal may be unstable against one.", "The hull is built from a list of measured and predicted phases of these elements, in the same method. Most of those were relaxed by a learned potential and then loosely by DFT, which in a few left the potential's cell as it was.", "In our tests the cohesive energies of 22 transition metals missed by 0.4 eV per atom on average, and a compound carries its elements' errors in proportion.", "The states at the Fermi level are averaged over about 0.1 eV.", "A label such as N1 counts that element's sites, in the structure's order.", "Our list of phases has no other structure of this formula, so none was compared."], "caution": "Some of these results are doubtful; see the notes after them.", "values": {"formation_energy_eV_per_atom": -1.048, "energy_above_hull_meV_per_atom": 95, "cohesive_energy_eV_per_atom": 5.55, "band_gap_eV": 0.0, "states_at_fermi_level_per_eV_per_atom": 0.6, "unenhanced_sommerfeld_coefficient_mJ_per_K2_per_mol_of_atoms": 1.4, "density_g_per_cm3": 6.26, "volume_Å3_per_atom": 12.29, "magnetic_order": "antiferromagnetic", "kind_of_order_is_decided_in_this_method": true, "net_moment_μB_per_formula_unit": 0.0, "dimensions_of_bonding": 3, "is_polar": false, "nearest_neighbours_Å": {"V–N": 2.02, "Ti–N": 2.09, "V–Ge": 2.64}, "neighbours": {"Ti": "3 N at 2.09 Å, 3 Ge at 2.70 Å and 9 Ti (3 at 2.88 and 6 at 3.03 Å)", "V": "3 N at 2.02 Å, 3 Ge at 2.64 Å and 9 V (3 at 2.69 and 6 at 3.03 Å)", "Ge": "3 V at 2.64 Å, 3 Ti at 2.70 Å and 6 Ge at 3.03 Å", "N1": "6 Ti at 2.09 Å [NTi₆ octahedron]", "N2": "6 V at 2.02 Å [NV₆ octahedron, angles 83 to 97°]"}, "lowest_mixture_of_other_formulas": [{"formula": "TiN", "space_group": "Fm-3m", "share_of_atoms": 0.455, "formation_energy_eV_per_atom": -1.943, "structure_is_from": "the Materials Project"}, {"formula": "V10Ge6N", "space_group": "P-31m", "share_of_atoms": 0.386, "formation_energy_eV_per_atom": -0.543, "structure_is_by_analogy": true}, {"formula": "Ti3V3Ge5", "space_group": "C2/m", "share_of_atoms": 0.083, "formation_energy_eV_per_atom": -0.592, "structure_is_from": "the Materials Project"}, {"formula": "Ge", "share_of_atoms": 0.076}], "energy_above_that_mixture_meV_per_atom": 95}, "structure": {"cell": {"a": 3.025, "c": 12.403}, "sites": [["Ti", "2d", "1/3", "2/3", 0.0922], ["V", "2d", "1/3", "2/3", 0.4177], ["Ge", "2d", "1/3", "2/3", 0.7414], ["N", "1a", 0, 0, 0], ["N", "1b", 0, 0, 0.5]], "relaxed_in": "r²SCAN", "before_relaxation": {"source": "a calculated one from the Open Quantum Materials Database", "space_group": "P-3m1", "cell": {"a": 3.017, "c": 12.45}, "sites": [["Ti", "2d", "1/3", "2/3", 0.0928], ["V", "2d", "1/3", "2/3", 0.4172], ["Ge", "2d", "1/3", "2/3", 0.7406], ["N", "1a", 0, 0, 0], ["N", "1b", 0, 0, 0.5]]}}, "notes_on_the_results": {"notes": ["Through its 3 N, Ti shares edges with 3 Ti, and corners with 9 Ti (Ti–N–Ti 93 to 180°). Through its 3 N, V shares edges with 3 V, and corners with 9 V (V–N–V 97 to 180°). That count leaves out Ge.", "The formation energy is relative to ω-Ti (lower in r²SCAN than its usual form), bcc V, diamond Ge and N₂ molecules.", "DFT often gives a metal weak moments that the real one lacks, so this one's may not be real."]}, "run_times": {"relaxation_and_ground_state": ["The learned potential PET-OMat, first guess at the structure, which DFT may not use (8 atoms): 10 s on 4 vCPUs (Intel Xeon).", "r²SCAN single point, 10 runs (8 atoms): from 9 s (128 k-points, spin-polarised) to 38 s (972 k-points, spin-polarised) on 4 vCPUs (AMD EPYC), summing to 3.0 min.", "r²SCAN single point, 7 runs (spin-polarised, light settings): from 11 s (16 atoms, 338 k-points) to 43 s (32 atoms, 192 k-points) on 16 vCPUs (AMD EPYC), summing to 3.3 min.", "r²SCAN relaxation, 4 runs (8 atoms, spin-polarised): from 7 s (432 k-points, 7 steps) to 21 s (972 k-points, 5 steps) on 16 vCPUs (AMD EPYC), summing to 57 s.", "r²SCAN single point with band energies (8 atoms, 972 k-points, bands at 231 k-points, spin-polarised): 25 s on 16 vCPUs (AMD EPYC).", "Together these used 87 vCPU-minutes."]}}